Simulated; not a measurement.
{"formula": "BaCu2SnS4", "space_group": "C2", "property": "electronic permittivity and Born charges", "method": {"name": "HSE06 perturbation theory, with the ions held, on the structure from r²SCAN", "program": "dft", "known_error": "In our tests of HSE06 on 19 crystals without moments, the electronic permittivity was typically 2% from the measured one, and at worst 35% too low."}, "notes": ["The indices and the reflectance, at normal incidence, hold well below the gap and above the vibrations, and the polarisability is by Clausius and Mossotti's relation. A single permittivity is a mean over directions, and the single index and the reflectance follow from the mean electronic permittivity. The principal indices are listed lowest first, and the birefringence is their spread.", "Tensors have x along a and y in the plane of a and b, and a Born tensor is that of the atom at its site's listed position, with a row for each direction of the field. An element's sites are numbered in the structure's order.", "The structure's stability wasn't tested in HSE06.", "The values leave out spin–orbit coupling.", "The remaining notes are on the crystal's structure and ground state.", "r²SCAN puts Cu's and Ag's filled d levels too high, so such a compound's gap is typically 0.6 to 1.1 eV too narrow, and can close."], "caution": "Some of these results are doubtful; see the notes after them.", "structure": {"cell": {"a": 10.816, "b": 6.32, "c": 7.514, "beta": 131.18}, "sites": [["Ba", "2a", 0, 0, 0], ["Cu", "4c", 0.2003, 0.9423, 0.6227], ["Sn", "2b", 0, 0.505, 0.5], ["S", "4c", 0.1715, 0.7397, 0.8357], ["S", "4c", 0.1765, 0.2696, 0.4968]], "relaxed_in": "r²SCAN", "starting_structure": "a calculated one from the Alexandria database"}, "values": {"electronic_permittivity": 5.62, "refractive_index": 2.37, "principal_refractive_indices": [2.146, 2.434, 2.519], "birefringence": 0.374, "reflectance_below_the_gap": 0.165, "electronic_polarisability_Å3_per_formula_unit": 28.0, "electronic_permittivity_tensor": [[5.9, 0, -0.18], [0, 6.35, 0], [-0.18, 0, 4.63]], "born_charges_e": [{"site": "Ba", "mean": 2.77, "tensor": [[2.93, 0, 0.02], [0, 2.22, 0], [0.09, 0, 3.16]]}, {"site": "Cu", "mean": 0.59, "tensor": [[0.83, -0.01, -0.27], [-0.18, 0.66, 0.01], [-0.19, -0.01, 0.29]]}, {"site": "Sn", "mean": 3.1, "tensor": [[3.47, 0, 0.53], [0, 3.3, 0], [0.22, 0, 2.54]]}, {"site": "S1", "mean": -1.85, "tensor": [[-1.98, 0.29, -0.06], [0.29, -1.78, -0.4], [-0.03, -0.15, -1.78]]}, {"site": "S2", "mean": -1.68, "tensor": [[-2.04, 0.22, 0.06], [0.28, -1.64, -0.24], [0.07, -0.34, -1.36]]}]}, "measured": ["Measured on Cu2BaSnS4 (trigonal P31): electronic permittivity 4.8 (film, spectroscopic ellipsometry)."], "ground_state": {"method": "r²SCAN", "program": "dft", "energy_above_hull_meV_per_atom": 29, "magnetic_order": "none"}, "notes_on_the_results": {"notes": ["Where the gap without exact exchange is narrow or closed, as it is here, HSE06's electronic permittivity can be far off.", "The remaining notes are on the crystal's structure and ground state.", "The crystal lies 29 meV per atom above another structure of this formula, one from the Materials Project in space group P3_121."]}, "run_times": {"this_property": ["HSE06 single point (8 atoms, 45 k-points): 19 s on 16 vCPUs (Intel Xeon).", "HSE06 DFPT permittivity and Born charges with their ground state (8 atoms, 45 k-points, further k-points of its own for the field's response): 3.7 min on 16 vCPUs (Intel Xeon).", "Together these used 64 vCPU-minutes."]}}